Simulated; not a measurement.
{"formula": "In4Te3", "space_group": "Pnnm", "property": "an insulator's quasiparticle gap, as photoemission measures it", "method": {"name": "G₀W₀, starting from the crystal as relaxed in r²SCAN+rVV10", "program": "dft", "settings": {"start": "PBE"}, "as_run": ["G₀W₀ from PBE, by the DFT code, on the structure that r²SCAN+rVV10 relaxed in the DFT code, with the screening's full dependence on frequency and without spin–orbit coupling or phonons."], "by_quantity": ["band gap, least direct gap: G₀W₀ from PBE"], "in_general": "One step of many-body perturbation theory corrects a starting functional's band edges for screened exchange and correlation. Excitons, phonons and spin–orbit coupling, which usually lower absorption edges, are left out. Started from r²SCAN it averaged 0.1 eV above 24 simple solids' measured gaps, and started from HSE06 0.3, scattering by 0.2. From r²SCAN, shallow filled d levels left gaps too narrow, by 1.4 eV in CuCl and 0.5 in ZnO, probably partly because our basis is incomplete. The DFT code calculates the quasiparticle levels. Our own scripts extrapolate them in plane waves and k-points, interpolate the corrections onto the crystal's denser bands, and for heavy atoms may estimate spin–orbit coupling from its effect in r²SCAN.", "caveats": ["One step of GW depends on its start. From PBE it usually leaves gaps too narrow, most with shallow filled d levels, or where it more than doubles PBE's gap."]}, "notes": ["G₀W₀ from PBE, by the DFT code, on the structure that r²SCAN+rVV10 relaxed in the DFT code, with the screening's full dependence on frequency and without spin–orbit coupling or phonons."], "caution": "Some of these results are doubtful; see the notes after them.", "values": {"band_gap_by_G₀W₀_from_PBE_in_eV": 0.42, "least_direct_gap_by_G₀W₀_from_PBE_in_eV": 0.42, "excess_of_the_least_direct_gap_over_the_band_gap_by_G₀W₀_from_PBE_in_eV": 0}, "structure": {"cell": {"a": 12.838, "b": 15.713, "c": 4.454}, "sites": [["In", "4g", 0.0257, 0.1852, 0], ["In", "4g", 0.1063, 0.4292, 0], ["In", "4g", 0.1456, 0.0375, 0], ["In", "4g", 0.1554, 0.7145, 0], ["Te", "4g", 0.3525, 0.4241, 0], ["Te", "4g", 0.3598, 0.0961, 0], ["Te", "4g", 0.3628, 0.7758, 0]], "relaxed_in": "r²SCAN+rVV10", "starting_structure": "a measured one from the Crystallography Open Database"}, "notes_on_the_results": {"notes": ["Band gap by G₀W₀: 0.42 eV, direct, at Γ.", "In PBE, G₀W₀'s two edge states lie 0.20 eV apart. With bare exact exchange in place of PBE's exchange and correlation they would lie 3.0 eV apart, so screening takes back 2.6 eV. The quasiparticles' weights Z are 0.71 at the top and 0.72 at the bottom.", "Convergence: 8 k-points, with the screening and the empty bands cut off at 100 eV, give an unconverged 0.36 eV. Extrapolating the mesh, from 4 and 8 points, changes that by +0.06 eV. Extrapolating the basis, by runs with harder PAW files and cutoffs of up to 260 eV on a coarser mesh, and by a remainder that is fitted to higher cutoffs in small cells, changes it by −0.01 eV. The numerical error is about ±0.07 eV, mostly from the k-mesh.", "So narrow a gap in PBE screens too strongly, and one step of GW from it is unreliable. Spin–orbit coupling narrows r²SCAN's gap by 0.03 eV."], "on_the_method": {"caveats": ["So narrow a gap in PBE screens too strongly, and one step of GW from it is unreliable.", "The numerical error is about ±0.07 eV, mostly from the k-mesh."], "uncertainty_of_the_calculation": {"band gap": "0.07 eV"}}}, "run_times": {"this_calculation": ["G₀W₀@PBE quasiparticle energies with their ground state, 3 runs (28 atoms): from 6.5 min (2 k-points, 2,240 bands, 100 eV screening cutoff) to 33 min (2 k-points, 2,459 bands, 105 eV screening cutoff) on 16 vCPUs, summing to 55 min.", "G₀W₀@PBE quasiparticle energies with their ground state, 3 runs (28 atoms): from 26 min (2 k-points, 4,588 bands, 165 eV screening cutoff) to 5.7 h (2 k-points, 8,818 bands, 260 eV screening cutoff) on 60 vCPUs (AMD EPYC), summing to 6.8 h.", "r²SCAN+rVV10 single point with band energies (28 atoms, 24 k-points, bands at 2 k-points): 9 s on 16 vCPUs (AMD EPYC).", "r²SCAN single point, 2 runs (28 atoms): 38 s (12 k-points) and 64 s (60 k-points) on 4 vCPUs (Intel Xeon 6975P-C).", "r²SCAN single point with band energies (28 atoms, 24 k-points, bands at 66 k-points): 4 s on one H100 GPU.", "r²SCAN single point with band energies, 2 runs (28 atoms, 24 k-points): 25 s (bands at 1 k-point) and 34 s (bands at 4 k-points) on 4 vCPUs.", "r²SCAN single point with band energies (28 atoms, 20 k-points, bands at 9 k-points): 20 s on 16 vCPUs (Intel Xeon).", "r²SCAN+SOC single point with band energies, 2 runs (28 atoms, 20 k-points): 43 s (bands at 9 k-points) and 59 s (with a search for the band edges over many further k-points) on 16 vCPUs.", "Together these used 423 vCPU-hours and 4 s of an H100."]}}